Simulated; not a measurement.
{"formula": "LaAl2CmO6", "space_group": "Imm2", "property": "band gap", "method": {"name": "HSE06, without phonons or spin–orbit coupling, but for the values that name the coupling", "program": "dft", "known_error": "We have no test on such magnets, and in our tests on four magnetic dioxides of actinides HSE06 missed the measured gap by 0.3 eV on average."}, "notes": ["That is with the moments along c, and is only an estimate, since a magnet's band edges may be other states in the two methods.", "The remaining notes are on the crystal's structure and ground state.", "Nearly all the compounds of Cm from which the hull is built are copies of like elements' compounds, so a missing competing phase is likelier than usual.", "r²SCAN can choose the wrong magnetic order, or give one to a crystal that really has none."], "caution": "The crystal's structure or ground state is in some doubt; see the notes after the results.", "values": {"band_gap_eV": 4.85, "gap_type": "direct", "valence_top_at": "Γ", "conduction_bottom_at": "Γ", "least_direct_gap_eV": 4.85, "band_gap_with_spin_orbit_eV": 4.49}, "structure": {"cell": {"a": 5.328, "b": 7.532, "c": 5.359}, "sites": [["La", "2a", 0, 0, 0], ["Al", "4d", 0, 0.2499, 0.4991], ["Cm", "2b", 0, 0.5, 0.9923], ["O", "2a", 0, 0, 0.549], ["O", "2b", 0, 0.5, 0.4383], ["O", "8e", 0.2459, 0.2793, 0.754]], "relaxed_in": "r²SCAN", "starting_structure": "a guess, made by putting other elements into another crystal's structure, with its cell estimated from like compounds, by learned potentials and a fit to DFT's volumes"}, "ground_state": {"method": "r²SCAN", "program": "dft", "energy_above_hull_meV_per_atom": 5, "band_gap_eV": 3.7, "band_gap_with_spin_orbit_eV": 3.34, "magnetic_order": "ferromagnetic", "kind_of_order_is_decided_in_this_method": false}, "notes_on_the_results": {"notes": ["Both edges belong to the majority spin.", "The gap with spin–orbit coupling is HSE06's, less the 0.36 eV that the coupling takes from the gap in r²SCAN on this structure.", "The remaining notes are on the crystal's structure and ground state.", "The magnetic order is undecided, since the lowest states are too close to rank with confidence.", "The gap depends on the order: in r²SCAN and on the same k-points, another state, with opposed spins and no net moment, has a gap that is 0.46 eV wider."]}, "run_times": {"this_property": ["HSE06 single point with band energies (10 atoms, 48 k-points, bands at 4 k-points, spin-polarised): 74 s on 16 vCPUs (Intel Xeon)."]}}